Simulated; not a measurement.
{"formula": "Na2YCl5", "space_group": "Cmcm", "property": "spin–orbit splittings at the band edges", "method": {"name": "r²SCAN with spin–orbit coupling", "program": "dft", "known_error": "In our tests on 11 semiconductors with no atom heavier than tellurium, r²SCAN's split-off energies were typically 5% under the measured ones (in Carrier and Wei, arXiv:cond-mat/0403409), while its gaps are usually too narrow, and its spin splittings have had only one test against measurement (Sakano et al., arXiv:1205.3005)."}, "notes": ["The bands, and so the gap, were made self-consistent with spin–orbit coupling, with no atom moved.", "The crystal has an inversion, which with time reversal keeps every level twofold, so no band's spins are split.", "Coordinates of k are in the reciprocal axes of the conventional cell.", "The remaining notes are on the crystal's structure and ground state.", "The gap of a halide in r²SCAN+rVV10 is typically 25 to 35% too narrow, by our tests."], "caution": "The crystal's structure or ground state is in some doubt; see the notes after the results.", "values": {"r²SCAN_gap_without_the_coupling_eV": 5.04, "r²SCAN_gap_with_the_coupling_eV": 5.04, "valence_top_at": "Γ", "conduction_bottom_at": "zone-boundary point k = (0, 1, 0.5)", "valence_spin_splitting_meV": 0, "valence_spin_splitting_coefficient_α_eV_Å": 0, "conduction_spin_splitting_meV": 0, "conduction_spin_splitting_coefficient_α_eV_Å": 0}, "structure": {"cell": {"a": 5.301, "b": 13.236, "c": 13.337}, "sites": [["Na", "8f", 0, 0.1481, 0.0565], ["Y", "4c", 0, 0.81, 0.25], ["Cl", "4c", 0, 0.2713, 0.25], ["Cl", "8f", 0, 0.0467, 0.6207], ["Cl", "8f", 0, 0.3121, 0.5906]], "relaxed_in": "r²SCAN+rVV10", "starting_structure": "a calculated one from the Alexandria database"}, "ground_state": {"method": "r²SCAN+rVV10", "program": "dft", "energy_above_hull_meV_per_atom": 54, "magnetic_order": "none"}, "notes_on_the_results": {"notes": ["Without the coupling, neither edge is a threefold level that lies clear of the other bands, so no split-off energy is given.", "The remaining notes are on the crystal's structure and ground state.", "Another structure of this formula, one built by analogy with a form of Na₂GdCl₅, in space group Pnma, lies 54 meV per atom below the crystal."]}, "run_times": {"this_property": ["r²SCAN single point, 2 runs (16 atoms): 18 s (24 k-points) and 28 s (80 k-points) on 4 vCPUs (Intel Xeon).", "r²SCAN single point with band energies, 2 runs (16 atoms, 24 k-points): 11 s (bands at 54 k-points) and 17 s (bands at 36 k-points) on 16 vCPUs (Intel Xeon).", "r²SCAN single point with band energies (16 atoms, 24 k-points, bands at 16 k-points): 28 s on 4 vCPUs (Intel Xeon).", "r²SCAN+SOC single point with band energies (16 atoms, 24 k-points, with a search for the band edges over many further k-points): 24 s on 16 vCPUs (Intel Xeon).", "Together these used 19 vCPU-minutes."]}}